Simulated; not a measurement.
{"subject": "A step of wet etching: the Ge–Se bond of GeH₂(OH)–SeGeH₃, attacked in water by water, with 3 further water molecules", "context": "The cluster is a free molecule that stands for one site of GeSe, with no lattice to hold it. The etchant is met in rinses and every aqueous bath. Clusters and etchants are crossed systematically, so this needn't be a workable etch, and one step's rate isn't a film's etch rate.", "cluster_smiles": "[OH][GeH2:1][Se:2][GeH3]", "etchant_smiles": "[OH2:3]", "numbered_atoms": "1 is the centre, 2 leaves it, and 3 or an atom like it attacks. Protons on N, O, S and halogens are free to move, so the names are of the starting forms.", "total_charge": 0, "method": {"search": "A learned potential (OrbMol-v2), with a correction for the solvent that we fitted to DFT, searched at random for the complexes, intermediates and saddles, with protons passing directly or by way of the other molecules. It kept only paths on which the named etchant breaks the named bond, though a water may bind the centre too, and which leave the cluster's other bonds whole. So an attack by another of the molecules, on another bond or on a capping group may be faster. Most of that search ran on a quicker network that we taught to copy the potential, which then refined the lowest. All structures are closed shells, so no path by way of radicals, or of the solid's own electrons and holes, was searched.", "structures_and_vibrations": "B3LYP-D4 in PySCF, in a C-PCM continuum of water with SMD's radii (but at least 2 Å for metals), then converged the lowest candidates, followed each saddle downhill to both its ends by relaxations in short steps, and gave the vibrations, by differences of its forces. Its basis is def2-SVP on H to F, and def2-TZVP on heavier atoms without the main groups' f functions, with diffuse functions on N, chalcogens and halogens. Every structure, vibration and energy here is from DFT or beyond. ", "energies": "Final energies are single points by PySCF, in the def2-TZVPD basis with density fitting, in SMD's continuum of water at 25 °C, with SMD18's radii for Br and I and at least 2 Å for each metal. Elements past Kr have def2's scalar-relativistic core potentials, and there is no other relativity, no spin–orbit coupling and no counterpoise correction. The second continuum is C-PCM, with 1.2 times the van der Waals radii (1.32 Å for H, and at least 2.4 Å for metals) and no surface tensions. The values in a vacuum are on the same structures. There most ions with two or more negative charges don't bind their last electrons, which only the basis holds in. CCSD(T) is a composite estimate of its basis limit in a vacuum, with ωB97M-V's solvation energy added: Hartree–Fock in quadruple zeta, MP2's correlation extrapolated from triple and quadruple zeta (both by PySCF), and Psi4's DLPNO-CCSD(T) less its local MP2 in triple zeta, with its normal cut-offs, but for a tight one on pairs and looser ones on triples. The bases are jun-cc-pV(n+d)Z for H, B to F and Al to Cl, cc-pwCVnZ for the d block, and aug-cc-pwCVnZ less its highest diffuse shell for the heavier p block, with core potentials from Cu on. The d block's outer cores and the heavier p block's d shells are correlated, and other cores are frozen. On 14 small reactions of ours, the local approximation was 0.014 eV (0.6% of their mean size) from canonical CCSD(T) on average, and at most 0.04 eV (3%), and bound every complex a little too weakly.", "charges_and_bond_orders": "Charges, Wiberg's bond orders (both in intrinsic atomic orbitals) and frontier levels are ωB97M-V's in SMD. Atoms are numbered by their lines in that point's own structure, and angles are in degrees.", "free_energies": "A free energy adds to each method's energy the zero-point and thermal terms of a rigid rotor and harmonic oscillator, with Grimme's free-rotor entropy for soft modes, at 1 mol/L. Each state is the lowest arrangement that was found for it, with no symmetry number or entropy of conformers, so values are for one bond. Changes of conformer and of hydrogen bonds, the moves of protons away from an intermediate's centre or within the reactants' and products' complexes, and a metal's uptake of water are all taken to be fast.", "barriers_and_rates": "The barrier is the largest rise in free energy along the path, from the separate reactants, their complex, or any intermediate that is reached before that rise's top. B3LYP-D4, with estimated thermal terms, judges which minima off the path are so reached. But where such a minimum seemed deep enough to raise the barrier, and its way in lay within about 30 kJ/mol of that top, ωB97M-V at 25 °C settles it for all methods. Every method's barrier is along the path that is lowest by ωB97M-V, which needn't be its own lowest. Rates are Eyring's, with no tunnelling or recrossing. The continuum is that of pure water at 25 °C at every temperature, which is a rough stand-in for a hot or concentrated bath, and its own entropy is counted in the energy. Bringing molecules together costs a gas's entropy here, so a barrier from the separate reactants probably grows too fast with temperature, by roughly 15 kJ/mol in 100 K, and these rates give no reliable activation energy."}, "known_errors": "These calculations missed their check against measurements, in every method. On 31 measured rates of molecules in water, ωB97M-V's barriers are 13 kJ/mol (17%) off on average, which is over a hundredfold in rate. It orders 49 of 53 clearly different pairs of molecules' rates rightly, but its differences are about as far off as the measured ones are large. Against 19 etch rates of Si, Ge and their compounds, each taken as one site's barrier, it's 27 kJ/mol (30%) off, and orders only 16 of 21 clear pairs rightly, so it doesn't predict selectivities. Its 22 activation energies are 30 kJ/mol (51%) too low on average. No molecule tested an oxidation, fluoride's attack on Si, or any bond of Si or Ge but Si–O, and nothing tested HfO₂, ZrO₂, a low-k film or any III–V compound but AlN. In our own tests, three new searches in place of the one, with an earlier and less thorough way of following them up, moved 102 barriers by 4 kJ/mol (6%) on average, 13 of them by over 10, and by at most 26. Converging and vibrating the structures again in a triple-zeta basis on every atom moved 21 smaller cases' barriers by 1.2 kJ/mol (1.4%) on average, and by at most 4. The forces leave out the grid's response. Adding it, on a finer grid, moved 34 structures' free energies by 0.3 kJ/mol on average (0.4% of a typical barrier), and by at most 3.", "separate_reactants": {"about": "The zero of every level is the cluster alone at 1 mol/L, and the etchant together with its waters at 13.8 mol/L, which is pure water's 55.3 shared among such clusters, each in the continuum.", "cluster": {"centre": "Ge2", "centre's_charge": 0.85, "centre's_neighbours": [{"atoms": "Ge2–Se3", "group": "Se(Ge), which leaves", "length_ang": 2.374, "bond_order": 0.98, "charge": -0.39}, {"atoms": "Ge2–O1", "group": "OH", "length_ang": 1.82, "bond_order": 0.74, "charge": -0.89, "hydrogen_bonds_accepted": 0, "angle_from_the_leaving_atom": 110}, {"atoms": "Ge2–H6", "group": "H", "length_ang": 1.532, "bond_order": 0.93, "charge": -0.09, "angle_from_the_leaving_atom": 112}, {"atoms": "Ge2–H7", "group": "H", "length_ang": 1.536, "bond_order": 0.92, "charge": -0.09, "angle_from_the_leaving_atom": 107}], "highest_filled_eV": -8.962, "lowest_empty_eV": 0.893}, "etchant_with_its_waters": {"molecules": "4 H₂O", "highest_filled_eV": -11.552}}, "mechanism": "direct: no adduct of the new group was found to lie on the path", "lowest_path_found": [{"point": "the reactants' complex", "molecules": "Ge₂SeH₆O + 4 H₂O", "free_energy_at_25_C_kJ_per_mol": {"ωB97M-V": 15.8, "PBE0-D3(BJ)": 9.4, "r²SCAN-D4": 11.3, "LC-ωPBE-D3(BJ)": 14.2, "ωB97M-V in C-PCM": 21.1}, "energy_without_thermal_terms_by_ωB97M-V_kJ_per_mol": -36.5, "centre": "Ge2", "centre's_charge": 0.84, "centre's_neighbours": [{"atoms": "Ge2–Se3", "group": "Se(Ge), which leaves", "length_ang": 2.38, "bond_order": 0.96, "charge": -0.37}, {"atoms": "Ge2–O1", "group": "OH", "length_ang": 1.814, "bond_order": 0.74, "charge": -0.85, "hydrogen_bonds_accepted": 1, "angle_from_the_leaving_atom": 112}, {"atoms": "Ge2–H10", "group": "H", "length_ang": 1.532, "bond_order": 0.93, "charge": -0.09, "angle_from_the_leaving_atom": 111}, {"atoms": "Ge2–H11", "group": "H", "length_ang": 1.536, "bond_order": 0.93, "charge": -0.09, "angle_from_the_leaving_atom": 106}]}, {"point": "saddle 1", "what": "Between the two ends of its descents, Ge2–O8 forms, Ge2–Se3 breaks and H22 moves from O8 to O5.", "unstable_mode_per_cm": "44i", "that_mode_mostly_changes": ["Ge2–Se3"], "free_energy_at_25_C_kJ_per_mol": {"ωB97M-V": 74.2, "PBE0-D3(BJ)": 67.8, "r²SCAN-D4": 62.9, "LC-ωPBE-D3(BJ)": 74.2, "ωB97M-V in C-PCM": 79.9}, "energy_without_thermal_terms_by_ωB97M-V_kJ_per_mol": 22.8, "centre": "Ge2", "centre's_charge": 1.06, "centre's_neighbours": [{"atoms": "Ge2–Se3", "group": "Se(Ge), which leaves", "length_ang": 2.956, "bond_order": 0.33, "charge": -0.78}, {"atoms": "Ge2–O1", "group": "OH", "length_ang": 1.831, "bond_order": 0.7, "charge": -0.84, "hydrogen_bonds_accepted": 1, "angle_from_the_leaving_atom": 83}, {"atoms": "Ge2–O8", "group": "OH", "length_ang": 1.899, "bond_order": 0.58, "charge": -0.82, "hydrogen_bonds_accepted": 1, "angle_from_the_leaving_atom": 175}, {"atoms": "Ge2–H10", "group": "H", "length_ang": 1.524, "bond_order": 0.9, "charge": -0.1, "angle_from_the_leaving_atom": 83}, {"atoms": "Ge2–H11", "group": "H", "length_ang": 1.527, "bond_order": 0.91, "charge": -0.09, "angle_from_the_leaving_atom": 85}], "other_changing_bonds": [{"atoms": "O5–H22", "length_ang": 1.066, "bond_order": 0.58}, {"atoms": "O8–H22", "length_ang": 1.429, "bond_order": 0.25}], "other_imaginary_modes_counted_as_real_per_cm": ["26i"]}, {"point": "the products' complex", "molecules": "GeH₄O₂ + GeSeH₃⁻ + H₃O⁺ + 2 H₂O", "free_energy_at_25_C_kJ_per_mol": {"ωB97M-V": 59.6, "PBE0-D3(BJ)": 50.9, "r²SCAN-D4": 46.5, "LC-ωPBE-D3(BJ)": 56.9, "ωB97M-V in C-PCM": 70.9}, "energy_without_thermal_terms_by_ωB97M-V_kJ_per_mol": 2.8, "centre": "Ge2", "centre's_charge": 1.18, "centre's_neighbours": [{"atoms": "Ge2–Se3", "group": "Se(Ge), which leaves", "length_ang": 4.334, "bond_order": 0, "charge": -0.85}, {"atoms": "Ge2–O1", "group": "OH", "length_ang": 1.818, "bond_order": 0.73, "charge": -0.83, "hydrogen_bonds_accepted": 1}, {"atoms": "Ge2–O8", "group": "OH", "length_ang": 1.818, "bond_order": 0.73, "charge": -0.82, "hydrogen_bonds_accepted": 1}, {"atoms": "Ge2–H10", "group": "H", "length_ang": 1.523, "bond_order": 0.94, "charge": -0.08}, {"atoms": "Ge2–H11", "group": "H", "length_ang": 1.527, "bond_order": 0.92, "charge": -0.09}]}], "barrier": {"at_25_C_kJ_per_mol": {"ωB97M-V": 74.2, "PBE0-D3(BJ)": 67.8, "r²SCAN-D4": 62.9, "LC-ωPBE-D3(BJ)": 74.2, "ωB97M-V in C-PCM": 79.9}, "range_over_the_methods_kJ_per_mol": 17.0, "that_range_as_percent_of_ωB97M-V's_barrier": 23, "by_ωB97M-V_it_runs": "from the separate reactants to saddle 1", "its_parts_by_ωB97M-V_kJ_per_mol": {"energy_in_a_vacuum": 55.0, "the_continuum": -32.2, "zero_point_energy": 5.2, "thermal_enthalpy": -2.4, "minus_T_times_entropy": 48.6}, "the_same_rise_by_the_structures'_B3LYP-D4_kJ_per_mol": 81.9}, "rates": [{"celsius": 25, "barrier_by_ωB97M-V_kJ_per_mol": 74.2, "log10_of_the_rate_per_second_in_pure_water": {"ωB97M-V": -0.2, "PBE0-D3(BJ)": 0.9, "r²SCAN-D4": 1.8, "LC-ωPBE-D3(BJ)": -0.2, "ωB97M-V in C-PCM": -1.2}}, {"celsius": 80, "barrier_by_ωB97M-V_kJ_per_mol": 84.0, "log10_of_the_rate_per_second_in_pure_water": {"ωB97M-V": 0.4, "PBE0-D3(BJ)": 1.4, "r²SCAN-D4": 2.1, "LC-ωPBE-D3(BJ)": 0.5, "ωB97M-V in C-PCM": -0.4}}, {"celsius": 160, "barrier_by_ωB97M-V_kJ_per_mol": 98.4, "log10_of_the_rate_per_second_in_pure_water": {"ωB97M-V": 1.1, "PBE0-D3(BJ)": 1.9, "r²SCAN-D4": 2.5, "LC-ωPBE-D3(BJ)": 1.1, "ωB97M-V in C-PCM": 0.4}}], "net_reaction": {"about": "That bond's reaction with the neutral reagent, between separate molecules in the continuum with no explicit water, each at 1 mol/L but for water, which is pure. Against eight measured equilibria, ωB97M-V's net reactions are 28 kJ/mol (109%) too favourable for the four in which HF replaces a borate's OH, and 6 (47%) off on average for the rest.", "smiles": "O + [OH][GeH2][Se][GeH3] >> [GeH3][SeH] + [OH][GeH2][OH]", "free_energy_at_25_C_kJ_per_mol": {"ωB97M-V": 15.0, "PBE0-D3(BJ)": 24.8, "r²SCAN-D4": 16.7, "LC-ωPBE-D3(BJ)": 17.6, "CCSD(T)": 19.9, "ωB97M-V in C-PCM": 14.6}, "energy_without_thermal_terms_by_ωB97M-V_kJ_per_mol": 36.2}, "other_saddles_or_held_points": {"about": "These are the structures' own B3LYP-D4 energies, with no thermal terms, above the reactants' complex. None is on the paths above.", "list": [{"between": ["the products' complex", "an adduct"], "is_a_saddle": true, "energy_kJ_per_mol": 78.7, "changing_bonds_ang": ["Ge–Se 2.91"]}, {"between": ["the reactants' complex", "an adduct"], "is_a_saddle": true, "energy_kJ_per_mol": 88.1, "changing_bonds_ang": ["Ge–Se 2.55", "Ge–O 1.99"]}]}, "starts_in_the_search": 10036, "series": ["GeH₂(OH) bound to a chalcogen, in which what changes is the group that leaves", "GeH₂(OH)–SeGeH₃ with each etchant"], "structures_ang": {"the separate cluster": ["O 1.783 1.287 0.735", "Ge 0.086 1.585 0.146", "Se -1.373 -0.110 0.942", "Ge -0.635 -1.873 -0.509", "H 1.839 1.343 1.703", "H 0.239 1.525 -1.377", "H -0.419 2.917 0.719", "H -1.624 -3.022 -0.267", "H 0.798 -2.283 -0.131", "H -0.694 -1.369 -1.960"], "the reactants' complex": ["O 0.324 1.190 1.566", "Ge -0.924 0.138 2.357", "Se -2.128 -1.145 0.754", "Ge -0.397 -2.701 0.162", "O -1.237 0.910 -1.913", "O 2.285 -0.036 0.151", "O 1.349 0.129 -2.413", "O -0.819 2.958 -0.166", "H 1.716 0.026 -1.497", "H -0.099 -0.772 3.271", "H -1.958 1.037 3.052", "H 0.721 -2.589 1.210", "H 0.116 -2.347 -1.242", "H -1.043 -4.095 0.172", "H -0.975 2.288 -0.882", "H -1.558 0.278 -1.240", "H 1.571 0.393 0.690", "H 2.291 -0.961 0.444", "H 1.351 -0.766 -2.784", "H -0.320 0.601 -2.123", "H -0.078 1.876 0.971", "H -0.187 3.589 -0.540"], "saddle 1": ["O 1.127 -0.695 -1.342", "Ge -0.129 -1.786 -0.575", "Se 2.152 -2.568 1.133", "Ge 2.083 -0.597 2.409", "O -1.875 1.304 -1.127", "O -2.028 1.264 1.480", "O 0.581 1.929 -1.556", "O -1.553 -1.112 -1.637", "H 1.980 -0.894 -0.915", "H -0.718 -1.320 0.751", "H -0.082 -3.233 -1.058", "H 3.029 0.491 1.847", "H 0.647 -0.013 2.408", "H 2.486 -0.861 3.879", "H -1.953 2.136 1.900", "H -0.940 1.671 -1.330", "H -1.966 1.330 -0.117", "H -1.252 0.767 1.793", "H 0.877 0.979 -1.513", "H 0.783 2.227 -2.456", "H -1.450 -1.294 -2.585", "H -1.799 0.274 -1.388"], "the products' complex": ["O -0.357 2.247 0.403", "Ge -0.992 1.425 1.895", "Se 1.854 -1.821 1.517", "Ge 2.599 -0.075 0.139", "O -1.169 1.162 -1.955", "O 0.121 -2.814 -1.169", "O -1.730 -1.066 -0.830", "O -1.090 -0.355 1.539", "H 0.616 2.244 0.382", "H -2.437 1.891 2.020", "H -0.008 1.644 3.042", "H 4.095 -0.231 -0.224", "H 2.440 1.304 0.832", "H 1.796 -0.015 -1.182", "H -0.886 1.643 -1.134", "H -1.943 1.643 -2.287", "H 0.680 -2.648 -1.945", "H 0.700 -2.611 -0.389", "H -1.005 -1.760 -1.049", "H -1.536 -0.212 -1.370", "H -1.545 -0.791 0.147", "H -0.202 -0.804 1.618"]}, "run_times": ["search by a learned potential (OrbMol-v2) plus a model of solvation, 2 runs (12 to 22 atoms): 287 to 1,661 s each on 16 vCPUs (AMD EPYC).", "convergence of saddles, with the descents to their ends, by B3LYP-D4 in C-PCM water, in PySCF, 3 runs (22 atoms): 459 to 910 s each on 8 vCPUs (AMD EPYC, Intel Xeon).", "relaxation of the lowest candidates by B3LYP-D4 in C-PCM water, in PySCF, 2 runs (22 atoms): 323 to 434 s each on 8 vCPUs (AMD EPYC, Intel Xeon).", "vibrations by B3LYP-D4 in C-PCM water, in PySCF, 3 runs (22 atoms): 612 to 775 s each on 16 vCPUs (AMD EPYC).", "def2-TZVPD single points in PySCF, in four functionals in SMD water, and in ωB97M-V also in C-PCM and a vacuum, 10 runs (3 to 22 atoms): 18 to 818 s each on 4 vCPUs (AMD EPYC).", "search by a learned potential (OrbMol-v2) plus a model of solvation, 4 runs (3 to 10 atoms): 10 to 190 s each on 4 vCPUs (AMD EPYC).", "relaxation of the lowest candidates by B3LYP-D4 in C-PCM water, in PySCF, 5 runs (3 to 12 atoms): 14 to 201 s each on 4 vCPUs (AMD EPYC, Intel Xeon).", "vibrations by B3LYP-D4 in C-PCM water, in PySCF, 5 runs (3 to 12 atoms): 7 to 235 s each on 4 vCPUs (AMD EPYC, Intel Xeon)."]}